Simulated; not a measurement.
{"formula": "Bi2GaO5", "space_group": "C2/c", "property": "orbital make-up of the electronic states", "method": {"name": "r²SCAN, with Löwdin's projections of the states", "program": "our DFT code", "known_error": "In our tests on 61 crystals, our DFT code and VASP agreed within 0.05 eV on a centre and 1 point on a share nine times in ten, but another choice of orbitals often changes a share by 10 to 60% of itself, and typically moves a centre by 0.1 eV, or by 0.3 for an early metal's d and 0.7 for a metal's p."}, "notes": ["Our DFT code projects the states on free atoms' orbitals, made orthogonal by Löwdin's method, and our own script averages over energy, so counts and shares are approximate.", "A shell's centre is the mean energy of the middle 80% of its filled states, over all its element's atoms, and its marks are the means around their 10% and 90% points. Its count includes its share of the bonds, so a formally empty shell has one too.", "What a shell has below the lowest energy that is counted, as in the 2s bands of N, O and F, is left out, so its count can be short.", "Energies are from the Fermi level, and states are counted down to −12 eV, or −17 for Bi 6s and Ga 4s. A shell may have gaps between its marks, so its centre is a mean and needn't be a level. Weight in a distant band can pull a mark far out, and the centre too.", "Densities of states are of both spins, and are converged to about 5%, except beside narrow peaks and in dips. Those at the Fermi level are averaged over about 0.1 eV, so beside a steep edge they take in its tail.", "The rest of the states lies in shells that aren't named, such as most elements' outer s, or in no orbital, as between the atoms.", "These states are calculated without spin–orbit coupling, which would split Bi 6p."], "caution": "The crystal's structure or ground state is in some doubt; see the notes after the results.", "structure": {"cell": {"a": 15.566, "b": 6.98, "c": 10.801, "beta": 122.36}, "sites": [["Bi", "8f", 0.0412, 0.2323, 0.4829], ["Bi", "8f", 0.1418, 0.3858, 0.8462], ["Ga", "8f", 0.1932, 0.1028, 0.3017], ["O", "8f", 0.0082, 0.3653, 0.88], ["O", "8f", 0.0942, 0.0259, 0.1156], ["O", "8f", 0.1335, 0.3068, 0.3359], ["O", "8f", 0.1861, 0.3561, 0.6849], ["O", "8f", 0.2128, 0.0905, 0.9326]], "relaxed_in": "r²SCAN", "starting_structure": "a calculated one from the Alexandria database"}, "values": {"filled_shells": {"Bi 6s": {"electrons_per_atom": 1.6, "centre_eV": -8.79, "lower_mark_eV": -10.6, "upper_mark_eV": -1.1}, "Bi 6p": {"electrons_per_atom": 1.2, "centre_eV": -4.39, "lower_mark_eV": -5.9, "upper_mark_eV": -2.4}, "Ga 4s": {"electrons_per_atom": 0.5, "centre_eV": -6.2, "lower_mark_eV": -8.3, "upper_mark_eV": -4.0}, "Ga 4p": {"electrons_per_atom": 0.8, "centre_eV": -4.13, "lower_mark_eV": -6.1, "upper_mark_eV": -2.3}, "O 2p": {"electrons_per_atom": 5.0, "centre_eV": -3.15, "lower_mark_eV": -6.2, "upper_mark_eV": -1.5}}, "states_at_the_fermi_level_per_eV_per_atom": 0.083, "mean_states_per_eV_per_atom_in_ranges_from_the_fermi_level": {"−1.5 to 0 eV": 0.24, "−0.3 to 0 eV": 0.14, "0 to 0.3 eV": 0.12, "0 to 1.5 eV": 0.083}, "shares_at_the_fermi_level_percent": {"O 2p": 66, "Bi 6s": 24, "Bi 6p": 3, "Ga 4p": 2, "Ga 4s": 1, "the rest": 4}, "states_at_the_fermi_level_per_eV_per_atom_of_its_element": {"Bi 6s": 0.079, "Bi 6p": 0.012, "Ga 4s": 0.004, "Ga 4p": 0.011, "O 2p": 0.088}}, "ground_state": {"method": "r²SCAN", "program": "our DFT code", "energy_above_hull_meV_per_atom": 87, "magnetic_order": "none"}, "notes_on_the_results": {"notes": ["Within 1.5 eV of the Fermi level the density of states, per eV and atom and averaged over about 0.1 eV, is highest (0.44) at −0.95 eV. It stays above half of that from −1.43 to −0.78 eV. Within 1.5 eV of the Fermi level it is lowest (0.000) at the upper end of that range.", "The remaining notes are on the crystal's structure and ground state.", "The ground state's Fermi level lies about 0.7 eV below a gap of about 2.3 eV, with 4 holes between them for every 32 atoms.", "By the formula's charges, its Bi has a partly filled s shell, so in the real crystal those ions may split into two valences and open a gap. In our tests BaBiO₃, SrBiO₃ and BiO₂ were metals with one Bi site, but had gaps in lower forms with two."]}, "run_times": {"this_property": ["Our DFT code, r²SCAN single point with density of states (32 atoms, 6×6×6 k-mesh, 11×11×11 k-mesh for the density of states): 5.0 min on 16 vCPUs (AMD EPYC)."]}}